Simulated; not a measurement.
{"formula": "Mn6SiB2", "space_group": "Immm", "property": "orbital make-up of the electronic states", "method": {"name": "r²SCAN, with Löwdin's projections of the states", "program": "our DFT code", "known_error": "In our tests on 61 crystals, our DFT code and VASP agreed within 0.05 eV on a centre and 1 point on a share nine times in ten, but another choice of orbitals often changes a share by 10 to 60% of itself, and typically moves a centre by 0.1 eV, or by 0.3 for an early metal's d and 0.7 for a metal's p."}, "notes": ["Our DFT code projects the states on free atoms' orbitals, made orthogonal by Löwdin's method, and our own script averages over energy, so counts and shares are approximate.", "A shell's centre is the mean energy of the middle 80% of its filled states, over all its element's atoms, and its marks are the means around their 10% and 90% points. Its count includes its share of the bonds, so a formally empty shell has one too.", "Energies are from the Fermi level, and states are counted down to −12 eV, or −17 for Si 3p and B 2p. A shell may have gaps between its marks, so its centre is a mean and needn't be a level. Weight in a distant band can pull a mark far out, and the centre too.", "Densities of states are of both spins, and are converged to about 5%, except beside narrow peaks and in dips. Those at the Fermi level are averaged over about 0.1 eV, so beside a steep edge they take in its tail.", "The rest of the states lies in shells that aren't named, such as most elements' outer s, or in no orbital, as between the atoms. Most metals' empty p shells aren't projected on, so their neighbours' counts and shares take in part of that weight.", "The remaining notes are on the crystal's structure and ground state.", "r²SCAN can give a metal moments that are too large, or that the real one lacks, and can choose the wrong order."], "values": {"filled_shells": {"Mn 3d": {"electrons_per_atom": 5.8, "centre_eV": -2.74, "lower_mark_eV": -5.1, "upper_mark_eV": -0.8}, "Si 3p": {"electrons_per_atom": 3.2, "centre_eV": -4.64, "lower_mark_eV": -7.1, "upper_mark_eV": -1.8}, "B 2p": {"electrons_per_atom": 2.8, "centre_eV": -4.72, "lower_mark_eV": -8.4, "upper_mark_eV": -1.9}}, "states_at_the_fermi_level_per_eV_per_atom": 0.44, "mean_states_per_eV_per_atom_in_ranges_from_the_fermi_level": {"−1.5 to 0 eV": 0.77, "−0.3 to 0 eV": 0.42, "0 to 0.3 eV": 0.4, "0 to 1.5 eV": 0.82}, "shares_at_the_fermi_level_percent": {"Mn 3d": 83, "Si 3p": 5, "B 2p": 4, "the rest": 8}, "states_at_the_fermi_level_per_eV_per_atom_of_its_element": {"Mn 3d": 0.55, "Si 3p": 0.2, "B 2p": 0.077}}, "structure": {"cell": {"a": 6.868, "b": 7.134, "c": 7.691}, "sites": [["Mn", "8l", 0, 0.2061, 0.2436], ["Mn", "8m", 0.3035, 0, 0.3215], ["Mn", "8n", 0.2866, 0.1946, 0], ["Si", "2a", 0, 0, 0], ["Si", "2c", 0.5, 0.5, 0], ["B", "4g", 0, 0.3728, 0], ["B", "4j", 0.5, 0, 0.1172]], "relaxed_in": "r²SCAN", "starting_structure": "a calculated one from the Alexandria database"}, "ground_state": {"method": "r²SCAN", "program": "our DFT code", "energy_above_hull_meV_per_atom": 85, "magnetic_order": "antiferromagnetic"}, "notes_on_the_results": {"notes": ["Within 1.5 eV of the Fermi level the density of states, per eV and atom and averaged over about 0.1 eV, is highest (1.45) at +1.30 eV. Within 1.5 eV of the Fermi level it is lowest (0.38) at +0.20 eV."]}, "run_times": {"this_property": ["Our DFT code, r²SCAN single point with density of states (36 atoms, 5×5×5 k-mesh, 810-point k-mesh for the density of states, spin-polarised): 2.9 min on 16 vCPUs (AMD EPYC)."]}}